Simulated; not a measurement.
{"formula": "K3AgF6", "space_group": "P2_1/c", "property": "magnetic ground state among collinear orders", "method": {"name": "r²SCAN", "program": "dft", "known_error": "On insulators without a U in our tests, it told rightly whether a magnet has a net moment or is an antiferromagnet in 124 of 135, missed measured ordered moments by 0.4 μB on average, and gave an order to 9 of 22 that really have none. Its competing phases and elements may have used any of our builds. Put on one zero, their energies agreed within 0.13 meV per atom in nine of ten, but about one magnetic run in fifty ended in another state."}, "notes": ["The moments are spins alone, and a site's is that within a sphere whose radius is about 0.4 of its atom's shortest bond.", "A label such as F1 counts that element's sites, in the structure's order."], "caution": "Some of these results are doubtful; see the notes after them.", "values": {"magnetic_order": "ferromagnetic", "kind_of_order_is_decided_in_this_method": false, "net_moment_μB_per_formula_unit": 2.0, "magnetisation_T": 0.13, "site_moments_μB": {"Ag": 0.96, "F1": 0.17, "F2": 0.17, "F3": 0.16}, "list_of_orders": [{"order": "spins opposed in none of the F1–F2 pairs at 2.97 Å, none at 3.39 Å and all at 3.59 Å", "energy_meV_per_magnetic_atom": -317}, {"order": "spins opposed in none of the F1–F2 pairs at 2.97 Å, all at 3.39 Å and all at 3.59 Å", "energy_meV_per_magnetic_atom": -317}, {"order": "spins opposed in none of the F1–F2 pairs at 2.97 Å, half at 3.39 Å and none at 3.59 Å", "energy_meV_per_magnetic_atom": -317}, {"order": "parallel spins", "energy_meV_per_magnetic_atom": -317}, {"order": "spins opposed in all of the F1–F2 pairs at 2.97 Å, all at 3.39 Å and all at 3.59 Å (no moment on Ag)", "energy_meV_per_magnetic_atom": 0}]}, "structure": {"cell": {"a": 6.149, "b": 6.458, "c": 10.684, "beta": 124.81}, "sites": [["K", "2a", 0, 0, 0], ["K", "4e", 0.2281, 0.0594, 0.7474], ["Ag", "2d", 0.5, 0, 0.5], ["F", "4e", 0.1785, 0.1773, 0.4514], ["F", "4e", 0.2645, 0.7347, 0.4334], ["F", "4e", 0.3879, 0.0495, 0.2786]], "relaxed_in": "r²SCAN", "starting_structure": "a calculated one from the Alexandria database"}, "ground_state": {"method": "r²SCAN", "program": "dft", "energy_above_hull_meV_per_atom": 0}, "notes_on_the_results": {"notes": ["By their coarse meshes of k-points, the list's energies can be several meV off.", "The magnetic order is undecided, since the lowest states are too close to rank with confidence. One of them has opposed spins and no net moment, and the values are for another.", "No state is clearly lower than this one, of those found from 55 collinear starts. The list's distances and energies, per Ag, are from rougher runs with fewer k-points, on the structure relaxed from parallel spins. With the two compared states relaxed and with the full k-points, the best other state lies 0.5 meV per Ag lower. That is so slight that parallel spins are shown by convention. The gap depends on the order: in r²SCAN and on the same k-points, another state, with opposed spins and no net moment, has a gap that is 0.11 eV wider. The list leaves out further states, from −316 up.", "Without a U, the gap in r²SCAN of a compound with moments on an open d shell can be several times too narrow."]}}